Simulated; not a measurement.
{"formula": "Zr2Cu2Sn", "space_group": "P4/mbm", "property": "Mössbauer parameters", "of": {"nucleus": "119Sn"}, "method": {"name": "r²SCAN", "program": "dft", "known_error": "In our tests its isomer shifts missed 27 measured ones by 0.12 mm/s on average, and its splittings were typically a quarter off, and too large for tin(II)."}, "notes": ["The parameters are for atoms at rest. Velocities are for the γ ray of 23.87 keV. The splitting has the sign of eQVzz, for the excited level's tabulated quadrupole moment Q of −132 mb (Stone, IAEA, INDC(NDS)-0833, 2021).", "The isomer shift is against CaSnO₃ or SnO₂, from the density at the nucleus by a straight line that is fitted to the measured shifts of 27 sites. How well it ranks similar crystals hasn't been tested.", "Spin–orbit coupling is left out, which can move the gradients at and beside Sn. In our tests it moved some heavy elements' by next to nothing, and Bi's in Bi₂Se₃ by over half."], "values": {"sites": {"Sn": {"isomer_shift_mm_per_s": 1.45, "quadrupole_splitting_mm_per_s": -0.16, "Vzz_1e21_V_per_m2": 1.95, "asymmetry": 0, "Vzz_axis": "along c"}}}, "structure": {"cell": {"a": 6.726, "c": 3.992}, "sites": [["Zr", "4g", 0.166, 0.666, 0], ["Cu", "4h", 0.3739, 0.8739, 0.5], ["Sn", "2b", 0, 0, 0.5]], "relaxed_in": "r²SCAN", "starting_structure": "a calculated one from the Alexandria database"}, "ground_state": {"method": "r²SCAN", "program": "dft", "energy_above_hull_meV_per_atom": 44, "magnetic_order": "none"}, "notes_on_the_results": {"notes": ["By Löwdin's projections, Sn's valence shell holds 1.37 s and 3.39 p electrons, of which the p orbital along the axis of Vzz holds 1.10 electrons, and the two across it 1.15 each on average. These counts move charge from anions to cations, so they compare only between sites with like neighbours, and to about 0.03 electron. In our tests an imbalance of under 0.2 electron followed the gradient poorly. In a few test crystals an s electron was worth about +3.6 mm/s of shift, and a p electron −0.4."]}, "run_times": {"this_property": ["r²SCAN single point with electric field gradients (10 atoms, 2,200 k-points): 26 s on 16 vCPUs (Intel Xeon).", "r²SCAN single point with electric field gradients (10 atoms, 1,024 k-points): 58 s on 4 vCPUs (Intel Xeon).", "r²SCAN single point (10 atoms, 504 k-points): 51 s on 4 vCPUs (Intel Xeon).", "Together these used 14 vCPU-minutes."]}}